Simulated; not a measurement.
{"material": "amorphous Si₈₅Mg₁₅ oxynitride with 50% N", "nominal_atomic_percent": {"Mg": 6.05, "N": 29.84, "O": 29.84, "Si": 34.27}, "how_its_cells_were_made": "The learned potential PET-MAD-S 1.6 cooled 6 melts of about 100 atoms (starting temperature 3900 to 4100 K) at 86 to 91 K/ps, with its pressure corrected to DFT's, to 45% of their starting temperature, and then to 300 K in a few ps. VASP, in r²SCAN+rVV10 without spin, then relaxed each glass's atoms and volume at 0 K. Springs kept the hot anions from pairing. So fast a quench leaves more disorder than a real glass has, and the composition may really crystallise or unmix.", "cells": 6, "density": {"method": "The volume that VASP's r²SCAN+rVV10 gave after the learned potential's quench.", "known_error": "It was 4% from the measured density (root mean square) in 45 oxide glasses and dense films.", "g_per_cm3": 2.77}, "thermal_conductivity": {"method": "Calculated by the harmonic theory of Allen and Feldman, in r²SCAN+rVV10 without spin, by our plane-wave PAW DFT code. That relaxed each cell's atoms again at its volume, to 0.003 eV/Å, and found its force constants by perturbation theory, at 500 eV and Γ. They were interpolated to 4×4×4 wavevectors, with the long-ranged forces of the Born charges. A mode's diffusivity sums its couplings to the others by the heat flux, and we gave that sum's delta function a Gaussian's standard deviation of 1.6 to 1.7 meV, which is four spacings of the lower half of the modes. The modes have Bose–Einstein statistics, and the structure is frozen at every temperature. Anharmonicity, the long free paths of sound waves, any electrons' heat and a film's interfaces are left out.", "known_error": "It usually reads low, and it failed its check on films. For about 55 bulk oxide glasses at room temperature, it gave a median 0.8 of the measured value, and 0.65 to 1.1 for eight in ten. About a quarter of those were measured as diffusivities, which we multiplied by our own heat capacities. For 19 oxide and nitride films the median was 0.8 too, but that range was 0.5 to 1.6, and it predicted the changes between one laboratory's films no better than assuming none. In–Zn and In–Ga–Zn oxides read 0.45 to 0.75, and no oxide of Hf or Zr could be checked. Other temperatures are nearly unchecked, and the cold values can be much lower still, as Si₃N₄'s was at 100 K.", "numerical_tests": "In tests on three to fourteen oxide cells each, other k-points, a higher cutoff or HSE06 moved the value at 300 K by under 2%. Twice the atoms moved Al₂O₃'s by 2%, and SiO₂'s by −1 ± 8%. VASP's force constants, with our own sum, agreed within 3% in two cells.", "cautions": ["Some of these results are doubtful; see the notes after them."], "at_300_k_w_per_m_k": 1.16, "its_standard_error_over_the_cells": 0.03, "by_cell_at_300_k_w_per_m_k": {"1": 1.1, "2": 1.2, "3": 1.15, "4": 1.13, "5": 1.1, "6": 1.26}, "thermal_diffusivity_at_300_k_mm2_per_s": 0.571, "by_temperature_w_per_m_k": {"100 K": 0.472, "150 K": 0.725, "200 K": 0.913, "250 K": 1.05, "300 K": 1.16, "400 K": 1.3, "500 K": 1.38, "600 K": 1.44}, "notes_on_the_results": {"cautions": ["In cells 3 and 6, halving or doubling the Gaussian changes the value at 100 K by 12 to 14%."]}}, "minimum_thermal_conductivity": {"method": "Cahill and Pohl's formula, for comparison, with the speeds of sound from Voigt's averages of VASP's r²SCAN+rVV10 elastic constants. For those a learned potential proposed how the ions follow a strain.", "known_error": "For about 75 oxides and nitrides, the value at 300 K was a median 1.0 times the measured one, and 0.7 to 1.6 for eight in ten. Such cells' Young's moduli average about a fifth under the measured ones, so the speeds are probably a tenth low.", "longitudinal_and_transverse_speeds_km_per_s": [8.25, 4.77], "at_300_k_w_per_m_k": 1.4, "at_high_temperature_w_per_m_k": 1.9}, "thermodynamics": {"method": "Our harmonic sums over the same r²SCAN+rVV10 modes of our DFT code, at constant volume.", "known_error": "They weren't checked against measurements. They leave out anharmonicity, expansion, the glass transition and the configurational entropy.", "heat_capacity_j_per_g_k": {"100 K": 0.214, "150 K": 0.372, "200 K": 0.512, "250 K": 0.631, "300 K": 0.73, "400 K": 0.878, "500 K": 0.977, "600 K": 1.04}, "vibrational_entropy_at_300_k_j_per_k_and_mole_of_atoms": 12.1, "zero_point_energy_mev_per_atom": 104.0}, "vibrations": {"method": "Our sums over the same harmonic r²SCAN+rVV10 modes and Allen–Feldman diffusivities of our DFT code, with the cells pooled. A participation ratio is 1 where all atoms share a mode's energy equally.", "known_error": "They weren't checked against measurements. In four cells of various glasses, VASP's wavenumbers agreed within about 5 cm⁻¹ (root mean square). So small a cell describes the lowest band poorly, and overstates a localised mode's participation ratio.", "columns": ["per cent of the modes", "their mean diffusivity in mm²/s", "per cent of the conductivity at 300 K", "their mean participation ratio at Γ", "per cent of the infrared intensity at Γ, by the Born charges of every cell"], "by_wavenumber_per_cm": {"0 to 100": [2.2, 1.461, 9.7, 0.3, 0.1], "100 to 200": [10.2, 0.799, 23.3, 0.4, 1.0], "200 to 300": [12.8, 0.675, 22.9, 0.45, 1.7], "300 to 400": [13.6, 0.573, 18.5, 0.48, 4.1], "400 to 500": [11.9, 0.456, 11.2, 0.47, 8.3], "500 to 600": [8.0, 0.401, 5.6, 0.41, 6.4], "600 to 700": [7.3, 0.338, 3.5, 0.36, 5.0], "700 to 800": [7.6, 0.232, 2.0, 0.28, 9.9], "800 to 900": [6.7, 0.186, 1.1, 0.21, 17.9], "900 to 1000": [6.9, 0.206, 0.9, 0.19, 20.6], "1000 to 1100": [6.7, 0.256, 0.9, 0.19, 14.5], "1100 to 1200": [4.4, 0.243, 0.4, 0.12, 7.8], "1200 to 1300": [1.3, 0.128, 0.0, 0.04, 1.9], "1300 to 1400": [0.2, 0.052, 0.0, 0.02, 0.7]}}, "dielectric_response": {"method": "Perturbation theory in r²SCAN+rVV10 by our DFT code, on a shifted 2×2×2 mesh, with the ions' part from the harmonic modes at Γ. One soft mode can dominate that part in a cell, so these are medians over every cell.", "known_error": "These weren't themselves checked against measurements. In 356 oxide cells both constants were a median 2% above those of a method in VASP, whose static constant erred by about 25% against measured oxides. That one was 1.6 to 1.8 times too high for five of nine films with much La or Zr, and only 0.4 to 0.6 of the four highest measured constants, those of Nb₂O₅, SrTa₂O₆, LaLuO₃ and a bismuth borate.", "electronic_dielectric_constant": 3.13, "static_dielectric_constant": 7.25, "mean_born_charges_e": {"Mg": 2.11, "N": -2.21, "O": -1.88, "Si": 3.19}}, "run_times": ["r²SCAN+rVV10 relaxation, perturbation theory with a field and Allen–Feldman sums in our DFT code, 6 runs (99 to 102 atoms): 306 to 423 s each on 16 vCPUs (AMD EPYC)."]}